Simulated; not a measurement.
{"formula": "Ba2Y(CO3)2F3", "space_group": "Pbcn", "property": "vacancy", "of": {"defect": "Y vacancy", "charge": 0}, "method": {"name": "r²SCAN supercell, relaxed in a fixed cell", "program": "dft", "known_error": "In 25 pure metals the vacancy's energy was 0.3 eV from the measured one on average and up to 1.1 eV off, and five vacancies other than O's in compounds with a gap were 0.2 to 1.1 eV too low; no alloy or metallic compound was checked, and of magnetic compounds only two oxides, whose O vacancies were 0.3 and 0.9 eV too high."}, "notes": ["It is in a supercell of 112 atoms that repeats every 11.7 Å.", "In the compound the chemical potential of Y is at most its element's, and wherever it is lower, the vacancy costs less by as much.", "Only the neutral defect was calculated, though in a crystal with a gap a charged one may cost less.", "The remaining notes are on the crystal's structure and ground state.", "The gap in r²SCAN is typically 20 to 30% too narrow, by our tests."], "caution": "Some of these results are doubtful; see the notes after them.", "structure": {"cell": {"a": 9.467, "b": 6.96, "c": 11.805}, "sites": [["Ba", "8d", 0.1203, 0.2382, 0.0711], ["Y", "4c", 0, 0.7726, 0.25], ["C", "8d", 0.1943, 0.4795, 0.3204], ["O", "8d", 0.0894, 0.4797, 0.8862], ["O", "8d", 0.1876, 0.4562, 0.7176], ["O", "8d", 0.202, 0.1197, 0.8552], ["F", "4c", 0, 0.1003, 0.25], ["F", "8d", 0.0941, 0.1504, 0.578]], "relaxed_in": "r²SCAN", "starting_structure": "a measured one from the Crystallography Open Database"}, "values": {"formation_energy_with_its_atom_put_in_its_element_eV": 14.96, "the_same_with_no_atom_moved_eV": 17.28, "element_as": "hcp Y (space group P6_3/mmc, ferromagnetic in r²SCAN, unlike the real metal; the moments lower that metal by about 40 meV per Y atom)", "change_of_net_moment_muB": 1.0}, "ground_state": {"method": "r²SCAN", "program": "dft", "energy_above_hull_meV_per_atom": 0, "magnetic_order": "none"}, "notes_on_the_results": {"notes": ["Relaxing moves the nearest atoms: 3 F by 0.57 Å outwards; 6 O by between 0.64 Å inwards and 1.02 Å outwards. That counts only the distance from the site, and the whole move is up to 1.94 Å. The distances that shorten by 0.4 Å or more, to under 3.6 Å, are 2 Ba–O from 3.91 to 2.81 Å, 1 Ba–O from 4.05 to 2.82 Å, 1 O–Y from 3.53 to 2.63 Å, 1 Ba–O from 4.39 to 2.91 Å, 1 O–O from 2.90 to 1.46 Å, 2 Ba–O from 4.21 to 3.29 Å and 36 more, which may include new bonds. Further out, 2 O move by 1.5 Å.", "The crystal's gap in r²SCAN is 6.08 eV, and the vacancy leaves 2.0 empty states in it, about 4.3 eV above the valence band, and 1.0 empty states about 0.1 eV above the valence band. Further empty levels lie down to about 0.2 eV under the conduction band, and its filled levels lie up to about 0.1 eV above the valence band.", "Many real oxides, nitrides and halides trap a hole on one or two anions beside a cation's vacancy, and a functional without exact exchange tends to spread it. So such a vacancy's empty levels may lie much deeper in the gap, and nothing here shows that it is a shallow acceptor.", "A learned potential (PET-OMat) gave DFT its first guess, and found no other low minimum by pushing the atoms around this vacancy. Eight further starting structures for DFT had a new bond between two of the vacancy's anions, or one anion moved into the empty site. One of the second kind gave the lowest form. Also relaxed: the same site from its first guess, 0.42 eV higher (its largest move is F's 0.67 Å); the same site from a starting structure with an anion in the empty site, 0.46 eV higher (its largest move is O's 2.10 Å, its shortest new contact is O–O at 1.32 Å and its highest filled level lies about 0.4 eV above the valence band); the same site from a starting structure with an anion in the empty site, 0.78 eV higher (its largest move is O's 1.72 Å and its shortest new contact is O–O at 1.31 Å); the same site from a starting structure with an anion in the empty site, 1.09 eV higher."]}, "run_times": {"this_property": ["The learned potential PET-OMat, relaxations of a supercell with a vacancy (111 atoms, 1 defect position): 4.0 min on 16 vCPUs (AMD EPYC).", "r²SCAN relaxation in a fixed cell, 21 runs (4 k-points): from 20 s (111 atoms, 8 steps) to 3.6 min (111 atoms, 36 steps) on 16 vCPUs, summing to 37 min.", "r²SCAN single point, 36 runs: from 22 s (56 atoms, 32 k-points) to 5.4 min (111 atoms, 16 k-points, spin-polarised) on 16 vCPUs, summing to 44 min.", "r²SCAN single point (56 atoms, 8 k-points): 34 s on 4 vCPUs (Intel Xeon).", "Together these used 23 vCPU-hours.", "Its runs, timed or not, include those on the perfect crystal, but not any shared ones behind its element's energy."]}}